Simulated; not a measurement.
{"formula": "BiTeO4", "space_group": "C2", "property": "shifts of the vibrations at Γ with pressure", "method": {"name": "harmonic modes at Γ, from force constants by perturbation theory in r²SCAN, in cells with 2% less and more volume, with the shape and atoms relaxed", "program": "The DFT code, with our own scripts for the modes and their slopes", "known_error": "In our tests on 14 insulators without moments, half of 62 measured slopes, all under 10 cm⁻¹ per GPa, were met within 0.4, and nine in ten within 1.1."}, "notes": ["A Grüneisen parameter is −d ln ν/d ln V, and a slope is that times the frequency over the bulk modulus, both at zero pressure and 0 K.", "In our tests, two codes' Grüneisen parameters differed by up to 0.15 for lines above 170 cm⁻¹, and mostly by up to 0.4 for those from 90 to 150, and none under 90 was compared. For a line near 90 cm⁻¹ that pressure softens fast, they were −5.9 and −4.4.", "Polar modes are taken at their transverse frequencies.", "The cell's angles change too, so the axes' changes needn't add up to the volume's.", "The vibrations are calculated without spin–orbit coupling, which can shift them with such heavy atoms.", "The remaining notes are on the crystal's structure and ground state.", "With spin–orbit coupling a gap in r²SCAN is usually too narrow, so it needn't be nearer the real one than the gap without."], "structure": {"cell": {"a": 12.788, "b": 5.608, "c": 10.306, "beta": 114.56}, "sites": [["Bi", "2a", 0, 0, 0], ["Bi", "2b", 0, 0.0673, 0.5], ["Bi", "4c", 0.2251, 0.5085, 0.0986], ["Te", "4c", -0.0006, 0.552, 0.2493], ["Te", "4c", 0.2328, 0.6301, 0.6354], ["O", "4c", 0.0685, 0.767, 0.4058], ["O", "4c", 0.0784, 0.331, 0.9065], ["O", "4c", 0.1003, 0.6675, 0.1662], ["O", "4c", 0.0989, 0.3019, 0.3584], ["O", "4c", 0.1033, 0.7924, 0.874], ["O", "4c", 0.111, 0.4527, 0.6699], ["O", "4c", 0.1833, 0.9416, 0.6541], ["O", "4c", 0.1849, 0.148, 0.1585]], "relaxed_in": "r²SCAN", "starting_structure": "a calculated one from the Alexandria database"}, "values": {"highest_mode_slope_cm-1_per_GPa": 4.8, "highest_mode_gruneisen_parameter": 0.52, "least_gruneisen_parameter_of_modes_from_50_cm-1": null, "modes": [{"frequency_cm-1": 55, "symmetry": "A", "allowed_in": "Raman and infrared", "gruneisen_parameter": 0.9, "slope_cm-1_per_GPa": 0.6, "kinetic_energy_and_motion": "Bi 57%, Te 33%"}, {"frequency_cm-1": 55, "symmetry": "B", "allowed_in": "Raman and infrared", "gruneisen_parameter": null, "slope_cm-1_per_GPa": null, "kinetic_energy_and_motion": "Bi 68%, Te 25%"}, {"frequency_cm-1": 60, "symmetry": "A", "allowed_in": "Raman and infrared", "gruneisen_parameter": 3.0, "slope_cm-1_per_GPa": 2.2, "kinetic_energy_and_motion": "Bi 46%, Te 35%, O 19%"}, {"frequency_cm-1": 63, "symmetry": "B", "allowed_in": "Raman and infrared", "gruneisen_parameter": 3.0, "slope_cm-1_per_GPa": 2.4, "kinetic_energy_and_motion": "Bi 84%"}, {"frequency_cm-1": 70, "symmetry": "A", "allowed_in": "Raman and infrared", "gruneisen_parameter": 1.6, "slope_cm-1_per_GPa": 1.4, "kinetic_energy_and_motion": "Bi 60%, Te 28%"}, {"frequency_cm-1": 83, "symmetry": "A", "allowed_in": "Raman and infrared", "gruneisen_parameter": 2.6, "slope_cm-1_per_GPa": 2.7, "kinetic_energy_and_motion": "Bi 89%"}, {"frequency_cm-1": 85, "symmetry": "B", "allowed_in": "Raman and infrared", "gruneisen_parameter": 1.3, "slope_cm-1_per_GPa": 1.4, "kinetic_energy_and_motion": "Bi 75%, Te 18%"}, {"frequency_cm-1": 87, "symmetry": "B", "allowed_in": "Raman and infrared", "gruneisen_parameter": 1.7, "slope_cm-1_per_GPa": 1.8, "kinetic_energy_and_motion": "Bi 56%, Te 31%"}, {"frequency_cm-1": 109, "symmetry": "A", "allowed_in": "Raman and infrared", "gruneisen_parameter": 0.7, "slope_cm-1_per_GPa": 0.9, "kinetic_energy_and_motion": "Bi 61%, O 20%, Te 19%"}, {"frequency_cm-1": 112, "symmetry": "B", "allowed_in": "Raman and infrared", "gruneisen_parameter": 0.4, "slope_cm-1_per_GPa": 0.6, "kinetic_energy_and_motion": "Bi 73%, O 15%"}, {"frequency_cm-1": 119, "symmetry": "B", "allowed_in": "Raman and infrared", "gruneisen_parameter": 1.4, "slope_cm-1_per_GPa": 2.1, "kinetic_energy_and_motion": "Bi 40%, Te 38%, O 22%"}, {"frequency_cm-1": 119, "symmetry": "A", "allowed_in": "Raman and infrared", "gruneisen_parameter": 1.2, "slope_cm-1_per_GPa": 1.8, "kinetic_energy_and_motion": "Bi 49%, O 33%, Te 18%"}, {"frequency_cm-1": 125, "symmetry": "B", "allowed_in": "Raman and infrared", "gruneisen_parameter": 1.6, "slope_cm-1_per_GPa": 2.6, "kinetic_energy_and_motion": "O 48%, Te 27%, Bi 25%"}, {"frequency_cm-1": 130, "symmetry": "A", "allowed_in": "Raman and infrared", "gruneisen_parameter": 0.2, "slope_cm-1_per_GPa": 0.4, "kinetic_energy_and_motion": "Te 64%, Bi 25%"}, {"frequency_cm-1": 135, "symmetry": "B", "allowed_in": "Raman and infrared", "gruneisen_parameter": 1.1, "slope_cm-1_per_GPa": 1.9, "kinetic_energy_and_motion": "Bi 56%, Te 24%, O 20%"}, {"frequency_cm-1": 153, "symmetry": "A", "allowed_in": "Raman and infrared", "gruneisen_parameter": 0.9, "slope_cm-1_per_GPa": 1.8, "kinetic_energy_and_motion": "Te 52%, O 41%"}, {"frequency_cm-1": 155, "symmetry": "B", "allowed_in": "Raman and infrared", "gruneisen_parameter": 1.0, "slope_cm-1_per_GPa": 2.0, "kinetic_energy_and_motion": "Te 41%, Bi 33%, O 26%"}, {"frequency_cm-1": 164, "symmetry": "B", "allowed_in": "Raman and infrared", "gruneisen_parameter": 0.0, "slope_cm-1_per_GPa": 0.0, "kinetic_energy_and_motion": "O 63%, Bi 26%"}, {"frequency_cm-1": 165, "symmetry": "A", "allowed_in": "Raman and infrared", "gruneisen_parameter": -0.1, "slope_cm-1_per_GPa": -0.2, "kinetic_energy_and_motion": "O 68%, Te 27%"}, {"frequency_cm-1": 170, "symmetry": "B", "allowed_in": "Raman and infrared", "gruneisen_parameter": 0.65, "slope_cm-1_per_GPa": 1.4, "kinetic_energy_and_motion": "O 50%, Te 39%"}, {"frequency_cm-1": 174, "symmetry": "A", "allowed_in": "Raman and infrared", "gruneisen_parameter": -0.05, "slope_cm-1_per_GPa": -0.1, "kinetic_energy_and_motion": "O 68%, Te 19%"}, {"frequency_cm-1": 186, "symmetry": "B", "allowed_in": "Raman and infrared", "gruneisen_parameter": -0.38, "slope_cm-1_per_GPa": -0.9, "kinetic_energy_and_motion": "O 65%, Te 21%"}, {"frequency_cm-1": 195, "symmetry": "A", "allowed_in": "Raman and infrared", "gruneisen_parameter": 0.44, "slope_cm-1_per_GPa": 1.1, "kinetic_energy_and_motion": "O 50%, Te 38%"}, {"frequency_cm-1": 197, "symmetry": "A", "allowed_in": "Raman and infrared", "gruneisen_parameter": 0.78, "slope_cm-1_per_GPa": 1.9, "kinetic_energy_and_motion": "Te 62%, O 26%"}, {"frequency_cm-1": 210, "symmetry": "B", "allowed_in": "Raman and infrared", "gruneisen_parameter": 0.3, "slope_cm-1_per_GPa": 0.8, "kinetic_energy_and_motion": "O 51%, Te 37%"}, {"frequency_cm-1": 226, "symmetry": "B", "allowed_in": "Raman and infrared", "gruneisen_parameter": 0.06, "slope_cm-1_per_GPa": 0.2, "kinetic_energy_and_motion": "O 60%, Te 33%"}, {"frequency_cm-1": 238, "symmetry": "A", "allowed_in": "Raman and infrared", "gruneisen_parameter": 0.46, "slope_cm-1_per_GPa": 1.4, "kinetic_energy_and_motion": "O 77%, Te 22%"}, {"frequency_cm-1": 250, "symmetry": "B", "allowed_in": "Raman and infrared", "gruneisen_parameter": 0.57, "slope_cm-1_per_GPa": 1.8, "kinetic_energy_and_motion": "O 93%"}, {"frequency_cm-1": 257, "symmetry": "A", "allowed_in": "Raman and infrared", "gruneisen_parameter": 0.42, "slope_cm-1_per_GPa": 1.4, "kinetic_energy_and_motion": "O 90%"}, {"frequency_cm-1": 263, "symmetry": "B", "allowed_in": "Raman and infrared", "gruneisen_parameter": 1.07, "slope_cm-1_per_GPa": 3.5, "kinetic_energy_and_motion": "O 93%"}, {"frequency_cm-1": 269, "symmetry": "A", "allowed_in": "Raman and infrared", "gruneisen_parameter": 0.77, "slope_cm-1_per_GPa": 2.6, "kinetic_energy_and_motion": "O 97%"}, {"frequency_cm-1": 270, "symmetry": "B", "allowed_in": "Raman and infrared", "gruneisen_parameter": 0.38, "slope_cm-1_per_GPa": 1.3, "kinetic_energy_and_motion": "O 91%"}, {"frequency_cm-1": 282, "symmetry": "B", "allowed_in": "Raman and infrared", "gruneisen_parameter": 0.57, "slope_cm-1_per_GPa": 2.0, "kinetic_energy_and_motion": "O 94%"}, {"frequency_cm-1": 296, "symmetry": "A", "allowed_in": "Raman and infrared", "gruneisen_parameter": 0.92, "slope_cm-1_per_GPa": 3.4, "kinetic_energy_and_motion": "O 95%"}, {"frequency_cm-1": 299, "symmetry": "A", "allowed_in": "Raman and infrared", "gruneisen_parameter": 0.78, "slope_cm-1_per_GPa": 3.0, "kinetic_energy_and_motion": "O 98%"}, {"frequency_cm-1": 328, "symmetry": "B", "allowed_in": "Raman and infrared", "gruneisen_parameter": 0.34, "slope_cm-1_per_GPa": 1.4, "kinetic_energy_and_motion": "O 63%, Te 35%"}, {"frequency_cm-1": 341, "symmetry": "B", "allowed_in": "Raman and infrared", "gruneisen_parameter": 0.87, "slope_cm-1_per_GPa": 3.7, "kinetic_energy_and_motion": "O 95%"}, {"frequency_cm-1": 343, "symmetry": "A", "allowed_in": "Raman and infrared", "gruneisen_parameter": 0.66, "slope_cm-1_per_GPa": 2.9, "kinetic_energy_and_motion": "O 88%"}, {"frequency_cm-1": 357, "symmetry": "B", "allowed_in": "Raman and infrared", "gruneisen_parameter": 0.78, "slope_cm-1_per_GPa": 3.5, "kinetic_energy_and_motion": "O 82%, Te 16%"}, {"frequency_cm-1": 358, "symmetry": "A", "allowed_in": "Raman and infrared", "gruneisen_parameter": 0.2, "slope_cm-1_per_GPa": 0.9, "kinetic_energy_and_motion": "O 65%, Te 33%"}, {"frequency_cm-1": 374, "symmetry": "A", "allowed_in": "Raman and infrared", "gruneisen_parameter": 0.92, "slope_cm-1_per_GPa": 4.3, "kinetic_energy_and_motion": "O 92%"}, {"frequency_cm-1": 375, "symmetry": "B", "allowed_in": "Raman and infrared", "gruneisen_parameter": 0.32, "slope_cm-1_per_GPa": 1.5, "kinetic_energy_and_motion": "O 92%"}, {"frequency_cm-1": 383, "symmetry": "B", "allowed_in": "Raman and infrared", "gruneisen_parameter": 0.57, "slope_cm-1_per_GPa": 2.8, "kinetic_energy_and_motion": "O 67%, Te 31%"}, {"frequency_cm-1": 389, "symmetry": "A", "allowed_in": "Raman and infrared", "gruneisen_parameter": 0.41, "slope_cm-1_per_GPa": 2.0, "kinetic_energy_and_motion": "O 94%"}, {"frequency_cm-1": 407, "symmetry": "A", "allowed_in": "Raman and infrared", "gruneisen_parameter": 0.75, "slope_cm-1_per_GPa": 3.8, "kinetic_energy_and_motion": "O 87%"}, {"frequency_cm-1": 408, "symmetry": "B", "allowed_in": "Raman and infrared", "gruneisen_parameter": 0.3, "slope_cm-1_per_GPa": 1.6, "kinetic_energy_and_motion": "O 95%"}, {"frequency_cm-1": 423, "symmetry": "A", "allowed_in": "Raman and infrared", "gruneisen_parameter": 0.07, "slope_cm-1_per_GPa": 0.4, "kinetic_energy_and_motion": "O 97%"}, {"frequency_cm-1": 431, "symmetry": "A", "allowed_in": "Raman and infrared", "gruneisen_parameter": 0.43, "slope_cm-1_per_GPa": 2.4, "kinetic_energy_and_motion": "O 87%"}, {"frequency_cm-1": 436, "symmetry": "B", "allowed_in": "Raman and infrared", "gruneisen_parameter": 0.48, "slope_cm-1_per_GPa": 2.6, "kinetic_energy_and_motion": "O 99%"}, {"frequency_cm-1": 439, "symmetry": "B", "allowed_in": "Raman and infrared", "gruneisen_parameter": 0.43, "slope_cm-1_per_GPa": 2.4, "kinetic_energy_and_motion": "O 90%"}, {"frequency_cm-1": 451, "symmetry": "A", "allowed_in": "Raman and infrared", "gruneisen_parameter": 0.87, "slope_cm-1_per_GPa": 5.0, "kinetic_energy_and_motion": "O 93%"}, {"frequency_cm-1": 490, "symmetry": "B", "allowed_in": "Raman and infrared", "gruneisen_parameter": 0.8, "slope_cm-1_per_GPa": 4.9, "kinetic_energy_and_motion": "O 97%; stretches Te–O"}, {"frequency_cm-1": 498, "symmetry": "B", "allowed_in": "Raman and infrared", "gruneisen_parameter": 0.51, "slope_cm-1_per_GPa": 3.2, "kinetic_energy_and_motion": "O 93%"}, {"frequency_cm-1": 503, "symmetry": "A", "allowed_in": "Raman and infrared", "gruneisen_parameter": 0.36, "slope_cm-1_per_GPa": 2.3, "kinetic_energy_and_motion": "O 97%; stretches Te–O"}, {"frequency_cm-1": 514, "symmetry": "A", "allowed_in": "Raman and infrared", "gruneisen_parameter": 0.97, "slope_cm-1_per_GPa": 6.3, "kinetic_energy_and_motion": "O 96%"}, {"frequency_cm-1": 539, "symmetry": "A", "allowed_in": "Raman and infrared", "gruneisen_parameter": 0.9, "slope_cm-1_per_GPa": 6.1, "kinetic_energy_and_motion": "O 96%; stretches Te–O"}, {"frequency_cm-1": 540, "symmetry": "B", "allowed_in": "Raman and infrared", "gruneisen_parameter": 0.83, "slope_cm-1_per_GPa": 5.6, "kinetic_energy_and_motion": "O 94%; stretches Te–O"}, {"frequency_cm-1": 568, "symmetry": "A", "allowed_in": "Raman and infrared", "gruneisen_parameter": 0.89, "slope_cm-1_per_GPa": 6.4, "kinetic_energy_and_motion": "O 94%; stretches Te–O"}, {"frequency_cm-1": 576, "symmetry": "B", "allowed_in": "Raman and infrared", "gruneisen_parameter": 0.45, "slope_cm-1_per_GPa": 3.2, "kinetic_energy_and_motion": "O 95%; stretches Te–O"}, {"frequency_cm-1": 602, "symmetry": "B", "allowed_in": "Raman and infrared", "gruneisen_parameter": 0.53, "slope_cm-1_per_GPa": 4.0, "kinetic_energy_and_motion": "O 97%; stretches Te–O"}, {"frequency_cm-1": 619, "symmetry": "B", "allowed_in": "Raman and infrared", "gruneisen_parameter": 0.49, "slope_cm-1_per_GPa": 3.8, "kinetic_energy_and_motion": "O 93%; stretches Te–O"}, {"frequency_cm-1": 628, "symmetry": "A", "allowed_in": "Raman and infrared", "gruneisen_parameter": 0.34, "slope_cm-1_per_GPa": 2.7, "kinetic_energy_and_motion": "O 96%; stretches Te–O"}, {"frequency_cm-1": 637, "symmetry": "A", "allowed_in": "Raman and infrared", "gruneisen_parameter": 0.63, "slope_cm-1_per_GPa": 5.0, "kinetic_energy_and_motion": "O 96%; stretches Te–O"}, {"frequency_cm-1": 657, "symmetry": "B", "allowed_in": "Raman and infrared", "gruneisen_parameter": 0.92, "slope_cm-1_per_GPa": 7.6, "kinetic_energy_and_motion": "O 96%; stretches Te–O"}, {"frequency_cm-1": 683, "symmetry": "A", "allowed_in": "Raman and infrared", "gruneisen_parameter": 0.0, "slope_cm-1_per_GPa": 0.0, "kinetic_energy_and_motion": "O 94%; stretches Te–O"}, {"frequency_cm-1": 694, "symmetry": "B", "allowed_in": "Raman and infrared", "gruneisen_parameter": 0.06, "slope_cm-1_per_GPa": 0.6, "kinetic_energy_and_motion": "O 94%; stretches Te–O"}, {"frequency_cm-1": 720, "symmetry": "A", "allowed_in": "Raman and infrared", "gruneisen_parameter": 0.65, "slope_cm-1_per_GPa": 5.9, "kinetic_energy_and_motion": "O 99%; stretches Te–O"}, {"frequency_cm-1": 723, "symmetry": "B", "allowed_in": "Raman and infrared", "gruneisen_parameter": 0.79, "slope_cm-1_per_GPa": 7.1, "kinetic_energy_and_motion": "O 99%; stretches Te–O"}, {"frequency_cm-1": 739, "symmetry": "A", "allowed_in": "Raman and infrared", "gruneisen_parameter": 0.52, "slope_cm-1_per_GPa": 4.8, "kinetic_energy_and_motion": "O 91%; stretches Te–O"}], "bulk_modulus_GPa": 80, "percent_change_of_axes_for_1_percent_of_volume": {"a": 0.21, "b": 0.51, "c": 0.26}}, "ground_state": {"method": "r²SCAN", "program": "dft", "energy_above_hull_meV_per_atom": 0, "magnetic_order": "none"}, "notes_on_the_results": {"notes": ["The line at 55 cm⁻¹ moves too unevenly on the two sides to have a single slope. Squeezing and stretching give Grüneisen parameters of 1.55 and −1.23. Any other figure for such a line is the mean of the two sides', and counts as no value.", "A separate calculation of its harmonic spectrum, by frozen waves, found no imaginary mode at its own wavevectors.", "The remaining notes are on the crystal's structure and ground state.", "Without spin–orbit coupling, a wide gap in r²SCAN of an oxide of Bi is typically within about 10% of the measured edge of absorption."]}, "run_times": {"this_property": ["r²SCAN relaxation in a fixed cell, 9 runs (24 atoms, 120 k-points): from 42 s (5 steps) to 90 s (9 steps) on 16 vCPUs (AMD EPYC), summing to 10 min.", "r²SCAN DFPT Γ-point phonons with their ground state, 3 runs (24 atoms, 30 k-points): 58 s to 2.1 min each on 16 vCPUs (Intel Xeon), summing to 4.5 min.", "Together these used 3.9 vCPU-hours."]}}